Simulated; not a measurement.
{"formula": "BiMnO4", "space_group": "Cmmm", "property": "relaxed structure and formation energy", "method": {"name": "r²SCAN+U (U = 1.7 eV on Mn)", "program": "dft", "known_error": "On oxides and halides with a U in our tests, it missed measured formation enthalpies by 0.03 eV per atom and volumes by 1% on average. Its competing phases and elements may have used any of our builds. Put on one zero, their energies agreed within 0.13 meV per atom in nine of ten, but about one magnetic run in fifty ended in another state."}, "notes": ["A learned potential took the relaxation's first steps, and DFT finished it. No distortion of lower symmetry was looked for, except any that an order of spins or orbitals brings, so the crystal may be unstable against one.", "The values with spin–orbit coupling rest on a further run, with no atom moved and the spins started along c. All the others leave it out. In our tests on four compounds of Pb, formation energies lay 0.12 eV per atom below measured enthalpies on average without the coupling, and 0.03 below with it.", "The hull is built from a list of measured and predicted phases of these elements, in the same method. Most of those were relaxed by a learned potential and then loosely by DFT, which in a few left the potential's cell as it was.", "The energies of the metals with a U, and of O₂, F₂ and Cl₂, each have a shift that is fitted to measured formation enthalpies.", "The states at the Fermi level are averaged over about 0.1 eV.", "A label such as O1 counts that element's sites, in the structure's order.", "The formation energy is relative to rhombohedral Bi, Mn's fitted energy and O₂'s fitted energy.", "r²SCAN+U can choose the wrong magnetic order, or give one to a crystal that really has none."], "caution": "Some of these results are doubtful; see the notes after them.", "values": {"formation_energy_eV_per_atom": -1.407, "energy_above_hull_meV_per_atom": 139, "band_gap_eV": 0.0, "states_at_fermi_level_per_eV_per_atom": 0.1, "unenhanced_sommerfeld_coefficient_mJ_per_K2_per_mol_of_atoms": 0.23, "density_g_per_cm3": 7.57, "volume_Å3_per_atom": 11.99, "magnetic_order": "antiferromagnetic", "kind_of_order_is_decided_in_this_method": true, "net_moment_μB_per_formula_unit": 0.0, "formation_energy_with_spin_orbit_eV_per_atom": -1.327, "band_gap_with_spin_orbit_eV": 0.0, "states_at_fermi_level_with_spin_orbit_per_eV_per_atom": 0.1, "dimensions_of_bonding": 3, "is_polar": false, "nearest_neighbours_Å": {"Mn–O": 1.91, "Bi–O": 2.11}, "neighbours": {"Bi": "6 O (2 at 2.11 and 4 at 2.15 Å) [BiO₆ octahedron, angles 80 to 100°]", "Mn": "6 O (2 at 1.91 and 4 at 2.04 Å) [MnO₆ octahedron, angles 72 to 108°]", "O1": "2 Mn at 2.04 Å and 1 Bi at 2.11 Å", "O2": "1 Mn at 1.91 Å and 2 Bi at 2.15 Å"}, "shortest_distances_of_other_pairs_Å": {"Bi–Bi": 3.3, "Mn–Mn": 3.3, "Bi–Mn": 3.69}, "lowest_mixture_of_other_formulas": [{"formula": "Bi3Mn3O11", "space_group": "Pn-3", "share_of_atoms": 0.944, "formation_energy_eV_per_atom": -1.637, "structure_is_by_analogy": true}, {"formula": "O2", "share_of_atoms": 0.056}], "energy_above_that_mixture_meV_per_atom": 139}, "structure": {"cell": {"a": 6.616, "b": 6.592, "c": 3.299}, "sites": [["Bi", "2a", 0, 0, 0], ["Mn", "2c", 0.5, 0, 0.5], ["O", "4g", 0.3194, 0, 0], ["O", "4j", 0, 0.2103, 0.5]], "relaxed_in": "r²SCAN+U (U = 1.7 eV on Mn)", "before_relaxation": {"source": "a calculated one from the Alexandria database", "space_group": "Cmmm", "cell": {"a": 6.727, "b": 6.731, "c": 3.346}, "sites": [["Bi", "2a", 0, 0, 0], ["Mn", "2c", 0.5, 0, 0.5], ["O", "4g", 0.3216, 0, 0], ["O", "4j", 0, 0.2095, 0.5]]}}, "notes_on_the_results": {"notes": ["Through its 6 O, Bi shares edges with 2 Bi, and corners with 8 Mn. Through its 6 O, Mn shares edges with 2 Mn, and corners with 8 Bi.", "Another structure of this formula, one built by analogy with a form of BiVO₄, in space group I4_1/amd, lies 35 meV per atom above the crystal.", "In its magnetic order, a distortion shifts atoms by up to 0.02 Å, which is averaged out in the structure that is given.", "Occupations of the d shells' natural orbitals, out of 1 for each spin, with U = 1.7 eV on Mn: Mn, majority 0.99 × 3, 0.80, 0.55 and minority 0.24, 0.19, 0.09, 0.08, 0.05.", "The electrons with a U may settle in several states, and this is the lowest that a search found in this cell.", "It has no gap, as the valence and conduction bands overlap, by at least 0.48 eV.", "With spin–orbit coupling it has no gap, as the valence and conduction bands overlap by at least 0.48 eV. Without it there is none, as they overlap by at least 0.48 eV. The two overlaps come from different k-points, so a change in them needn't all be the coupling's.", "The crystal comes out as a metal with its U, which suits insulators: a U favours moments, and an order of charges or orbitals that would open a gap can be missed."]}, "run_times": {"relaxation_and_ground_state": ["The learned potential PET-OMat, first guess at the structure, which DFT may not use (6 atoms): 12 s on 4 vCPUs (AMD EPYC).", "r²SCAN+U single point, 13 runs (spin-polarised): from 6 s (6 atoms, 384 k-points, light settings) to 18 s (6 atoms, 1,296 k-points) on 4 vCPUs, summing to 2.3 min.", "r²SCAN+U single point, 8 runs (spin-polarised): from 8 s (12 atoms, 180 k-points, light settings) to 36 s (12 atoms, 648 k-points) on 16 vCPUs (Intel Xeon), summing to 2.1 min.", "r²SCAN+U search for the lowest filling of the orbitals, 2 runs (spin-polarised, light settings): 6 s (12 atoms, 18 k-points) and 7 s (6 atoms, 45 k-points) on 4 vCPUs.", "r²SCAN+U relaxation, 3 runs (spin-polarised): from 13 s (6 atoms, 512 k-points, 6 steps) to 23 s (6 atoms, 1,296 k-points, 6 steps) on 16 vCPUs (Intel Xeon), summing to 58 s.", "r²SCAN+U single point with band energies, 3 runs (12 atoms, 648 k-points, spin-polarised): from 15 s (bands at 32 k-points) to 28 s (bands at 407 k-points) on 16 vCPUs (Intel Xeon), summing to 70 s.", "r²SCAN+U single point with density of states (12 atoms, 150 k-points, 1,200-point k-mesh for the density of states, spin-polarised): 15 s on 16 vCPUs (Intel Xeon).", "r²SCAN+U+SOC single point with density of states (12 atoms, 150 k-points, 1,200-point k-mesh for the density of states): 97 s on 16 vCPUs (Intel Xeon).", "r²SCAN+U+SOC single point with band energies (12 atoms, 150 k-points, bands at 16 k-points): 37 s on 16 vCPUs (Intel Xeon).", "Together these used 2.0 vCPU-hours."]}}